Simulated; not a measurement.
{"formula": "Ca5Ag4Zn", "space_group": "P4/mmm", "property": "surface energy and work function", "of": {"face": "(0 0 1)", "terminations": ["Ca, with Zn at 1.80 Å beneath it as cut", "Ag, with Ca at 1.84 Å, Ag at 3.68 Å, Ca at 5.51 Å, Ag at 7.34 Å, Ca at 9.18 Å and Ag at 11.02 Å beneath it as cut"]}, "method": {"name": "r²SCAN on a slab", "program": "dft", "known_error": "In our r²SCAN tests, work functions were 0.2 eV too low on average and up to 0.7 (37 faces of 16 crystals), and five elements' mean surface energies within 21% of measurement; compounds' are untested."}, "notes": ["The surface stress is rough: in our test on one face of a metal, it went from 0.8 to 1.9 N/m with the mesh and the thickness.", "The cut breaks 29.4 Ca–Ag (3.19 Å) and 7.3 Ca–Ca (3.68 Å) bonds per nm², for the two new faces together.", "The slab's two sides differ, so its energy and stress are their means, and any pair of numbers is in the order of the terminations.", "The slab is bare and stoichiometric. A learned potential (PET-OMat) chose its cut and starting positions, from which r²SCAN relaxed it, with its middle held. A reconstruction may have been missed, and no other thickness was tried."], "structure": {"cell": {"a": 3.689, "c": 18.287}, "sites": [["Ca", "1a", 0, 0, 0], ["Ca", "2g", 0, 0, 0.2004], ["Ca", "2g", 0, 0, 0.4017], ["Ag", "2h", 0.5, 0.5, 0.1002], ["Ag", "2h", 0.5, 0.5, 0.3013], ["Zn", "1d", 0.5, 0.5, 0.5]], "relaxed_in": "r²SCAN", "starting_structure": "a calculated one from the Alexandria database", "slab": {"atoms": 10, "thickness_A": 18.3, "surface_cell": {"a": 3.69, "b": 3.69, "gamma": 90.0}}}, "values": {"mean_surface_energy_J_per_m2": 0.77, "work_function_eV": [2.93, 3.85], "mean_tensile_surface_stress_averaged_over_directions_N_per_m": 0.2, "outer_atoms_move_out_from_slab_middle_A": [{"Ca": -0.02}, {"Ag": -0.21}]}, "ground_state": {"method": "r²SCAN", "program": "dft", "energy_above_hull_meV_per_atom": 35, "magnetic_order": "none"}, "notes_on_the_results": {"notes": ["Another cut of this face gives 0.8 J/m², as the mean of its two sides."]}, "run_times": {"this_property": ["The learned potential PET-OMat, first guess at the structure, which DFT may not use (10 atoms): 11 s on 4 vCPUs (AMD EPYC).", "The learned potential PET-OMat, screening and relaxations of candidate slabs, 4 runs (at most 112 atoms): from 23 s (1 face) to 4.8 min (15 faces) on 16 vCPUs, summing to 6.4 min.", "r²SCAN relaxation in a fixed cell, 5 runs (cell with vacuum): from 9 s (10 atoms, 100 k-points, 4 steps) to 56 s (30 atoms, 20 k-points, 4 steps) on 16 vCPUs, summing to 2.9 min.", "r²SCAN single point, 6 runs: from 11 s (10 atoms, 900 k-points) to 2.8 min (30 atoms, 45 k-points, cell with vacuum) on 16 vCPUs, summing to 5.4 min.", "r²SCAN single point, 2 runs (10 atoms, 225 k-points, cell with vacuum): 42 to 45 s each on 4 vCPUs (AMD EPYC).", "Together these used 4.0 vCPU-hours.", "These runs were for 5 cuts of its faces together."]}}